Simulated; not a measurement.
{"formula": "K3PbIn3I8", "space_group": "R-3m", "property": "orbital make-up of the electronic states", "method": {"name": "r²SCAN+rVV10, with Löwdin's projections of the states", "program": "our DFT code", "known_error": "In our tests on 61 crystals, our DFT code and VASP agreed within 0.05 eV on a centre and 1 point on a share nine times in ten, but another choice of orbitals often changes a share by 10 to 60% of itself, and typically moves a centre by 0.1 eV, or by 0.3 for an early metal's d and 0.7 for a metal's p."}, "notes": ["Our DFT code projects the states on free atoms' orbitals, made orthogonal by Löwdin's method, and our own script averages over energy, so counts and shares are approximate.", "A shell's centre is the mean energy of the middle 80% of its filled states, over all its element's atoms, and its marks are the means around their 10% and 90% points. Its count includes its share of the bonds, so a formally empty shell has one too.", "Energies are from the valence-band top, and states are counted down to −17 eV. A shell may have gaps between its marks, so its centre is a mean and needn't be a level. Weight in a distant band can pull a mark far out, and the centre too.", "The shares of the highest filled and the lowest empty state are means over any states that are degenerate with them. Those within 0.3 eV can differ, since a flatter band nearby can outweigh that state.", "The rest of the states lies in shells that aren't named, such as most elements' outer s, or in no orbital, as between the atoms. Most metals' empty p shells aren't projected on, so their neighbours' counts and shares take in part of that weight.", "These states are calculated without spin–orbit coupling, which would split I 5p, In 5p and Pb 6p.", "The remaining notes are on the crystal's structure and ground state.", "Without spin–orbit coupling, the gap in r²SCAN+rVV10 of a halide of Tl or Pb is typically about 10% too narrow.", "With spin–orbit coupling a gap in r²SCAN+rVV10 is usually too narrow, so it needn't be nearer the real one than the gap without."], "structure": {"cell": {"a": 9.736, "c": 24.412}, "sites": [["K", "9d", 0.5, 0, 0.5], ["Pb", "3a", 0, 0, 0], ["In", "9e", 0.5, 0, 0], ["I", "6c", 0, 0, 0.25], ["I", "18h", 0.1569, 0.8431, 0.0781]], "relaxed_in": "r²SCAN+rVV10", "starting_structure": "a calculated one from the Alexandria database"}, "values": {"filled_shells": {"K 3p": {"electrons_per_atom": 6.0, "centre_eV": -13.4, "lower_mark_eV": -13.5, "upper_mark_eV": -13.3}, "Pb 6s": {"electrons_per_atom": 2.0, "centre_eV": -7.35, "lower_mark_eV": -8.7, "upper_mark_eV": -2.3}, "Pb 6p": {"electrons_per_atom": 1.6, "centre_eV": null, "lower_mark_eV": null, "upper_mark_eV": -2.1}, "In 5s": {"electrons_per_atom": 2.0, "centre_eV": -2.53, "lower_mark_eV": -4.1, "upper_mark_eV": -0.1}, "In 5p": {"electrons_per_atom": 0.9, "centre_eV": null, "lower_mark_eV": null, "upper_mark_eV": -1.7}, "I 5p": {"electrons_per_atom": 5.4, "centre_eV": -1.85, "lower_mark_eV": -3.1, "upper_mark_eV": -0.8}}, "shares_within_0.3_eV_of_the_valence_band_top_percent": {"I 5p": 58, "In 5s": 39, "the rest": 3}, "shares_within_0.3_eV_of_the_conduction_band_bottom_percent": {"In 5p": 39, "Pb 6p": 36, "I 5p": 7, "the rest": 17}, "shares_of_the_highest_filled_state_percent": {"I 5p": 60, "In 5s": 38, "the rest": 2}, "shares_of_the_lowest_empty_state_percent": {"In 5p": 41, "Pb 6p": 33, "I 5p": 4, "the rest": 23}}, "ground_state": {"method": "r²SCAN+rVV10", "program": "our DFT code", "energy_above_hull_meV_per_atom": 45, "magnetic_order": "none"}, "notes_on_the_results": {"notes": ["Part of Pb 6p lies far down, among the s bands, which pull its lower mark down to −10.6 eV, and can pull its centre too, which comes out at −3.33 eV, so neither is given as a value.", "Part of In 5p lies far down, among the s bands, which pull its lower mark down to −12.0 eV, and can pull its centre too, which comes out at −3.51 eV, so neither is given as a value.", "The highest energy at which K 3p holds most of the states is −13.35 eV, and the next band begins 0.95 eV above that."]}, "run_times": {"this_property": ["Our DFT code, r²SCAN+rVV10 single point with density of states (15 atoms, 4×4×4 k-mesh, 7×7×7 k-mesh for the density of states): 37 s on 16 vCPUs (Intel Xeon)."]}}